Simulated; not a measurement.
{"formula": "SrPbS2", "space_group": "P4/mmm", "property": "effective masses", "method": {"name": "r²SCAN+rVV10 without spin–orbit coupling or phonons, as the bare bands' conductivity masses, averaged over each edge's carriers at 300 K", "program": "The DFT code and BoltzTraP2 26.3.1", "known_error": "In our tests on two lead chalcogenides, of whose gaps spin–orbit coupling takes much, masses without it were about four times the measured ones or more."}, "notes": ["A carrier's mass is the harmonic mean over directions.", "The distance to the next band is the least at one k-point, among the states within 0.1 eV of the edge.", "The remaining notes are on the crystal's structure and ground state.", "Without spin–orbit coupling, the gap in r²SCAN+rVV10 of a compound of Pb, Bi or Po can be far wider than the real one, as it is in PbTe and Bi₂Te₃.", "With spin–orbit coupling a gap in r²SCAN+rVV10 is usually too narrow, so it needn't be nearer the real one than the gap without."], "caution": "Some of these results are doubtful; see the notes after them.", "values": {"electron_mass_mₑ": 0.2, "electron_masses_by_direction_mₑ": {"in the ab plane": 0.14, "along c": 0.75}, "electron_density_of_states_mass_mₑ": 0.38, "effective_density_of_conduction_states_at_300_K_per_cm3": 5.9e+18, "conduction_bottom_at": "R", "distance_to_the_next_conduction_band_eV": 0.37, "hole_mass_mₑ": 0.18, "hole_masses_by_direction_mₑ": {"in the ab plane": 0.17, "along c": 0.2}, "hole_density_of_states_mass_mₑ": 0.27, "effective_density_of_valence_states_at_300_K_per_cm3": 3.6e+18, "valence_top_at": "R", "distance_to_the_next_valence_band_eV": 1.5}, "structure": {"cell": {"a": 4.228, "c": 5.974}, "sites": [["Sr", "1a", 0, 0, 0], ["Pb", "1d", 0.5, 0.5, 0.5], ["S", "1b", 0, 0, 0.5], ["S", "1c", 0.5, 0.5, 0]], "relaxed_in": "r²SCAN+rVV10", "starting_structure": "a calculated one from the Open Quantum Materials Database"}, "ground_state": {"method": "r²SCAN+rVV10", "program": "dft", "energy_above_hull_meV_per_atom": 0, "magnetic_order": "none"}, "notes_on_the_results": {"notes": ["Spin–orbit coupling, which is left out, takes much of HSE06's gap, so the real masses may be far from these, and even several times lighter.", "The remaining notes are on the crystal's structure and ground state.", "Learned potentials relaxed some other structures of this formula and put them higher, and DFT didn't calculate them, so one may still be lower."]}, "run_times": {"this_property": ["r²SCAN+rVV10 single point with band energies, 6 runs (4 atoms, 96 k-points): from 6 s (bands at 195 k-points) to 16 s (bands at 320 k-points) on 4 vCPUs (AMD EPYC), summing to 59 s.", "BoltzTraP2, band interpolation and Boltzmann transport (4 atoms, 3 bands, 584 irreducible k-points): 26 s on 4 vCPUs (AMD EPYC).", "Together these used 5.7 vCPU-minutes."]}}